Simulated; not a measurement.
{"formula": "CsPrCdTe3", "space_group": "Cmcm", "property": "refractive index and optical absorption", "method": {"name": "r²SCAN+rVV10 by independent particles, moved to HSE06's gap, without excitons, local fields, phonons or spin–orbit coupling", "program": "our DFT code"}, "notes": ["If p, d or f levels of Te form a band edge, spin–orbit coupling mixes them, which can brighten a weak or forbidden transition, though not one that parity forbids, and can shrink the spread between polarisations. The 4f electrons of Pr are held in the core, so every transition from or to them is missing, and the real crystal can absorb light below these onsets.", "The onsets share the error of HSE06's gap. In our tests on six semiconductors with 4f electrons in the core, HSE06's gap was narrower than the measured one, mostly an edge of absorption, by 0.35 eV on average and by up to 0.6.", "The remaining notes are on the crystal's structure and ground state.", "Pr is calculated as trivalent, with its 4f electrons held in the core, so their moment and levels are left out. Its PAW file is pslibrary's, regenerated with an added f projector that was set by agreement with VASP.", "The gap in r²SCAN+rVV10 is typically 20 to 30% too narrow, by our tests.", "With spin–orbit coupling a gap in r²SCAN+rVV10 is usually too narrow, so it needn't be nearer the real one than the gap without.", "The ground state's values with spin–orbit coupling are our DFT code's without it, plus the changes that VASP finds in r²SCAN, since our DFT code can't add it with our PAW files that hold 4f electrons in the core."], "caution": "Some of these results are doubtful; see the notes after them.", "values": {"refractive_index_at_long_wavelengths": 2.54, "electronic_permittivity": 6.46, "refractive_index_at_589_nm": 2.86, "refractive_index_at_589_nm_by_polarisation": {"along a": 2.99, "along b": 2.69, "along c": 2.91}, "birefringence_at_long_wavelengths": 0.145, "birefringence_at_589_nm": 0.298, "abbe_number": null, "onset_of_direct_absorption_at_1_per_μm_eV": 2.31, "onset_above_band_gap_eV": 0.16, "onset_of_direct_absorption_at_10_per_μm_eV": 2.75, "direct_absorption_at_589_nm_per_μm": 0, "efficiency_of_an_ideal_solar_cell_0.5_μm_thick_by_direct_absorption_percent": 15.1}, "structure": {"cell": {"a": 4.607, "b": 16.694, "c": 12.082}, "sites": [["Cs", "4c", 0, 0.2529, 0.25], ["Pr", "4a", 0, 0, 0], ["Cd", "4c", 0, 0.5398, 0.25], ["Te", "4c", 0, 0.9348, 0.25], ["Te", "8f", 0, 0.3713, 0.553]], "relaxed_in": "r²SCAN+rVV10", "starting_structure": "a measured one from the Crystallography Open Database"}, "ground_state": {"method": "r²SCAN+rVV10", "program": "our DFT code", "energy_above_hull_meV_per_atom": 0, "magnetic_order_without_4f_moments": "none"}, "notes_on_the_results": {"notes": ["Every transition is moved up by 0.39 eV, which makes the least direct gap 2.22 eV, as in HSE06. The band gap in HSE06 is 2.14 eV, and without phonons nothing is absorbed between the two.", "The transition across r²SCAN+rVV10's least direct gap, at Γ, is weak: its Kane energy 2|p|²/m is 0.04 eV, as a mean over polarisations (0.12 along a, 0.00 along b and 0.00 along c). The first transition at that point whose mean Kane energy is 1 eV or more lies 0.22 eV higher.", "Some polarisation reaches 1 per μm at 2.28 eV, and at 2.44 eV all of them do, a spread of 0.16 eV. By axis, it is first reached at 2.28 eV along a, 2.44 eV along b and 2.41 eV along c.", "Up to 9 eV, the mean ε₂, smoothed, has peaks of 10 at 3.6 eV, 8.7 at 4.3 eV and 9.4 at 5.0 eV.", "The mean index rises by 0.3532 from 656 to 486 nm, for an Abbe number of 5.3, which doesn't count, since the crystal absorbs at or near those wavelengths.", "Sunlight (AM1.5G) offers 11.7 mA/cm² above the band gap of 2.14 eV, of which a film 500 nm thick on a mirror, with no reflection at its front, absorbs 8.9 by direct transitions. With only the radiative loss of a perfect absorber with that gap, a film's efficiency would be 15.1%.", "Spin–orbit coupling, which is left out, narrows the least direct gap by an estimated 0.24 eV, and may move the onsets by as much. The absorption at 589 nm could then be much stronger.", "The remaining notes are on the crystal's structure and ground state.", "The ground state's band edges weren't searched for again with spin–orbit coupling, so its gap with that may be too wide."], "on_the_method": {"known_error": "We have no test with 4f electrons held in the core, and in our tests on 54 other crystals with direct gaps over 1.2 eV, it missed the refractive index measured below the gap by 3% on average."}}, "run_times": {"this_property": ["Our DFT code, HSE06 single point with band energies (12 atoms, 24 k-points, bands at 3 k-points): 2.9 min on 16 vCPUs (Intel Xeon).", "Our DFT code, r²SCAN+rVV10 single point with independent-particle optics, 2 runs (12 atoms, 48 k-points): 43 s (1 k-point for the optics, 36 empty bands) and 9.5 min (88 empty bands) on 4 vCPUs (AMD EPYC).", "Together these used 87 vCPU-minutes."]}}